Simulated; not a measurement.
{"formula": "Ca2PdZn16", "space_group": "R3m", "property": "relaxed structure and formation energy", "method": {"name": "r²SCAN", "program": "dft", "known_error": "On alloys and other crystals with few anions or none in our tests, it missed measured formation enthalpies by 0.05 eV per atom and volumes by 1.5% on average. Its competing phases and elements may have used any of our builds. Put on one zero, their energies agreed within 0.13 meV per atom in nine of ten, but about one magnetic run in fifty ended in another state."}, "notes": ["A learned potential took the relaxation's first steps, and DFT finished it. No distortion of lower symmetry was looked for, except any that an order of spins or orbitals brings, so the crystal may be unstable against one.", "The hull is built from a list of measured and predicted phases of these elements, in the same method. Most of those were relaxed by a learned potential and then loosely by DFT, which in a few left the potential's cell as it was.", "In our tests the cohesive energies of 22 transition metals missed by 0.4 eV per atom on average, and a compound carries its elements' errors in proportion.", "The states at the Fermi level are averaged over about 0.1 eV.", "A label such as Ca1 counts that element's sites, in the structure's order.", "The formation energy is relative to fcc Ca, fcc Pd (ferromagnetic in r²SCAN, unlike the real metal; the moments lower that metal by about 10 meV per Pd atom) and hcp Zn.", "Our list of phases has no other structure of this formula, so none was compared."], "structure": {"cell": {"a": 8.947, "c": 12.966}, "sites": [["Ca", "3a", 0, 0, 0], ["Ca", "3a", 0, 0, 0.322], ["Pd", "3a", 0, 0, 0.5612], ["Zn", "3a", 0, 0, 0.762], ["Zn", "9b", 0.1653, 0.8347, 0.1456], ["Zn", "9b", 0.1654, 0.8346, 0.4913], ["Zn", "9b", 0.1698, 0.8302, 0.839], ["Zn", "18c", -0.0001, 0.2922, 0.6577]], "relaxed_in": "r²SCAN", "before_relaxation": {"source": "a guess, made by putting other elements into another crystal's structure, and relaxing or resizing it with learned potentials", "space_group": "R3m", "cell": {"a": 8.93, "c": 13.018}, "sites": [["Ca", "3a", 0, 0, 0], ["Ca", "3a", 0, 0, 0.3216], ["Pd", "3a", 0, 0, 0.56], ["Zn", "3a", 0, 0, 0.7613], ["Zn", "9b", 0.1662, 0.8338, 0.1445], ["Zn", "9b", 0.1663, 0.8337, 0.4906], ["Zn", "9b", 0.1699, 0.8301, 0.8386], ["Zn", "18c", 0, 0.2921, 0.6568]]}}, "values": {"formation_energy_eV_per_atom": -0.263, "energy_above_hull_meV_per_atom": 9, "cohesive_energy_eV_per_atom": 1.94, "band_gap_eV": 0.0, "states_at_fermi_level_per_eV_per_atom": 0.3, "unenhanced_sommerfeld_coefficient_mJ_per_K2_per_mol_of_atoms": 0.71, "density_g_per_cm3": 6.83, "volume_Å3_per_atom": 15.77, "magnetic_order": "none", "dimensions_of_bonding": 3, "is_polar": true, "nearest_neighbours_Å": {"Zn–Zn": 2.54, "Pd–Zn": 2.6, "Ca–Zn": 3.09, "Ca–Pd": 3.1}, "neighbours": {"Ca1": "19 Zn at 3.09 to 3.46 Å", "Ca2": "1 Pd at 3.10 Å and 18 Zn at 3.18 to 3.43 Å", "Pd": "13 Zn at 2.60 to 2.90 Å and 1 Ca at 3.10 Å", "Zn1": "1 Pd at 2.60 Å, 12 Zn (3 at 2.73, 3 at 2.81 and 6 at 2.94 Å) and 1 Ca at 3.09 Å", "Zn2": "8 Zn at 2.57 to 2.73 Å, 1 Pd at 2.81 Å and 3 Ca (1 at 3.18, 1 at 3.30 and 1 at 3.43 Å) [distorted icosahedron]", "Zn3": "9 Zn at 2.54 to 2.73 Å, 1 Pd at 2.72 Å and 2 Ca at 3.37 and 3.46 Å [icosahedron]", "Zn4": "9 Zn at 2.57 to 2.81 Å and 3 Ca (1 at 3.19, 1 at 3.36 and 1 at 3.38 Å) [distorted icosahedron]", "Zn5": "9 Zn at 2.54 to 2.94 Å, 1 Pd at 2.90 Å and 2 Ca at 3.18 Å [distorted icosahedron]"}, "lowest_mixture_of_other_formulas": [{"formula": "Ca4Zn51", "space_group": "R-3", "share_of_atoms": 0.49, "formation_energy_eV_per_atom": -0.196, "structure_is_from": "the Materials Project"}, {"formula": "CaZn5", "space_group": "P6/mmm", "share_of_atoms": 0.26, "formation_energy_eV_per_atom": -0.263, "structure_is_from": "the Materials Project"}, {"formula": "Ca2Pd4Zn13", "space_group": "R3m", "share_of_atoms": 0.25, "formation_energy_eV_per_atom": -0.43, "structure_is_from": "our own calculations"}], "energy_above_that_mixture_meV_per_atom": 9}, "notes_on_the_results": {"notes": ["The relaxed crystal is itself among the listed phases, one built by analogy with a form of LiCa₂Zn₁₆.", "No lower state came from starting with parallel spins."]}, "run_times": {"relaxation_and_ground_state": ["The learned potential PET-MAD, first guess at the structure, which DFT may not use (19 atoms): 12 s on 4 vCPUs (AMD EPYC).", "r²SCAN single point, 2 runs (19 atoms): 19 s (32 k-points, spin-polarised) and 20 s (112 k-points, light settings) on 4 vCPUs (AMD EPYC).", "r²SCAN single point, 3 runs (19 atoms): from 14 s (112 k-points, spin-polarised, light settings) to 24 s (400 k-points) on 16 vCPUs (AMD EPYC), summing to 53 s.", "r²SCAN relaxation, 2 runs (19 atoms, 4 steps): 18 s (175 k-points) and 29 s (400 k-points) on 16 vCPUs (AMD EPYC).", "r²SCAN single point with band energies (19 atoms, 175 k-points, bands at 98 k-points): 35 s on 16 vCPUs (AMD EPYC).", "Together these used 39 vCPU-minutes."]}}